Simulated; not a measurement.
{"subject": "Diffusion of one W adatom on Cu(110) under 3% of biaxial compression", "series": ["Adatoms on Cu(110) under 3% of biaxial compression, in which the adatom changes", "W adatoms on Cu(110), under strain, in which the biaxial strain changes"], "substrate": "The cell has Cu₈₄ and one adatom, in 9.77 × 10.36 Å at 90°, and is 23.1 Å high. It was cut from the fcc crystal (a = 3.561 Å in r²SCAN+rVV10), with close-packed rows along x, and its lowest 36 atoms are held. The clean slab was relaxed in each semilocal method, also from one random shake, which found nothing lower by over 0.02 eV. No other reconstruction was tried, whatever the real face does.", "method": {"r²SCAN+rVV10": "Plane-wave PAW in the DFT code, with a cutoff of 450 eV (the middle of a smooth one), 3 × 3 k-points centred on Γ, Gaussian smearing of 0.15 eV extrapolated to zero, and a dipole correction. Spin is collinear, with a free moment. Each site and saddle is converged to 0.03 eV/Å on DFT's own forces, and each saddle's DFT curvature along its path is negative or nearly zero, unless a doubt says otherwise. Forces had an SCF tolerance of 1e-6 eV an atom, which is looser than the default. Each energy had the default, and the program's search for lower electronic states.", "PBEsol": "Converged in the same way at its own lattice constant (+0.1%), with a cutoff of 420 eV. Its points began at r²SCAN+rVV10's, and it had no search of its own for other sites or paths.", "RPBE": "Converged in the same way at its own lattice constant (+3.2%), with a cutoff of 420 eV. Its points began at r²SCAN+rVV10's, and it had no search of its own for other sites or paths.", "search": "The learned potential PET-MAD-S v1.6.0 and then PET-OMat-S v1.0.0, corrected to this case's 28 r²SCAN+rVV10 points, proposed the structures. From 6 unlike places it found 2 sites and traced 5 paths between sites, and 2 exchanges with one surface atom, of which DFT followed the lowest if it came within about 0.6 eV of the hops. Every energy here is DFT's, but which sites a saddle joins, and the stability of each point in other directions, rest on that corrected potential.", "left_out": "The energies have no zero-point or thermal part, and no spin–orbit coupling. The cell is neutral, and the surface has no defects but those named."}, "known_errors": ["No measurement on a strained, capped, alloyed or partly covered metal was compared. Against 87 measured barriers on flat faces, mostly of metals, r²SCAN+rVV10's median error is 26% (0.08 eV), more often too high than too low, which misses our mark of 20%. Between cases that share an adatom or a substrate and differ by over 0.1 eV, it has the right order in 169 of 186 pairs, with a mean error of 47% of the mean difference. The measurements have errors too, and those of different laboratories sometimes differ severalfold. On the 67 that all three have, the median errors are 25% in r²SCAN+rVV10, 26% in PBEsol and 19% in RPBE.", "Against 26 measured adsorption energies of metal atoms, nearly all on metals, r²SCAN+rVV10's median error is 26% (0.53 eV; always guessing the measured median gives 15%), and it binds too strongly in 21. That misses our mark of 10%.", "A harder search from other starts, begun on another potential, was made for 24 random cases of this sort. It changed none of 31 barriers by over 0.03 eV, and 2 more had a value in only one of the searches. Rearranged structures are only met by chance, and it met one over 0.1 eV below the usual search's lowest in 1 of those cases. In one its lowest site was 1.6 eV (20%) higher.", "In 15 random cases on flat metals, two more layers with a finer k-mesh and more vacuum changed barriers by a mean of 0.01 eV (2% of their mean size) and at most 0.03 eV, and adsorption energies by a mean of 0.04 eV (1% or less of their mean size) and at most 0.14 eV. In 1 case the larger cell gave no barrier. In one more the two cells' lowest sites were unlike structures, 2.8 eV apart.", "In 11 random cases on flat metals, a wider cell changed barriers by a mean of 0.01 eV (3% of their mean size) and at most 0.07 eV, and adsorption energies by a mean of 0.04 eV (1% of their mean size) and at most 0.11 eV. In one more the two cells' lowest sites were unlike structures, 1.1 eV apart."], "meanings": "An adsorption energy is from the clean slab and the free atom, and is negative where the atom binds. A barrier for hopping is the highest saddle on the lowest route that was found from the adatom's lowest site to a copy of it, less that site's energy. A structure counts as rearranged, and not as a site, if an atom of the slab has left its place, or if the adatom lies over 2 Å below where it would touch the slab from above (by covalent radii). In an exchange the adatom takes a surface atom's place, and that atom becomes the adatom. Its barrier also counts from the lowest site.", "doubts": ["Some of these results are doubtful; see the notes after them."], "energies_eV": {"barrier for hopping, in the easiest direction": {"r²SCAN+rVV10": 0.439, "PBEsol": 0.419, "RPBE": 0.457}, "barrier for hopping, in any other direction": {"r²SCAN+rVV10": 2.156, "PBEsol": 2.623, "RPBE": 2.087}, "barrier for exchange with a surface atom": {"r²SCAN+rVV10": 0.142, "PBEsol": 0.162, "RPBE": 0.165}, "adsorption energy": {"r²SCAN+rVV10": -4.531, "PBEsol": -5.317, "RPBE": -4.028}, "adsorption energy in the rearranged structure": {"r²SCAN+rVV10": -4.76}}, "agreement_between_methods": ["The barrier for hopping spans 0.038 eV among these 3 methods, or 9% of their mean size.", "The adsorption energy spans 1.289 eV among these 3 methods, or 28% of their mean size.", "Of the easiest hop and exchange, exchange is lower in r²SCAN+rVV10, PBEsol and RPBE.", "They agree on the sign of each energy that more than one of them gives."], "rates_per_second": {"about": "At 25, 100, 250 and 400 °C, for crossing one copy of that saddle from the site that its barrier counts from, by transition-state theory with no tunnelling or recrossing. Every method takes r²SCAN+rVV10's prefactors, which treat the adatom alone, on a held slab, as a quantum harmonic oscillator. The prefactors haven't been checked against measurements, and an error of 0.1 eV in a barrier changes a rate 49-fold at 25 °C and 5.6-fold at 400 °C.", "hopping, in the easiest direction": {"prefactor": "6.7e12, 6.7e12, 6.6e12, 6.6e12 (assumed to be that for hopping in any other direction, so these rates may be tenfold off or more)", "r²SCAN+rVV10": "2.6e5, 7.9e6, 3.9e8, 3.4e9", "PBEsol": "5.6e5, 1.5e7, 6.1e8, 4.8e9", "RPBE": "1.3e5, 4.5e6, 2.6e8, 2.5e9", "fastest_over_slowest": "4.4, 3.3, 2.3, 1.9"}, "hopping, in any other direction": {"prefactor": "6.7e12, 6.7e12, 6.6e12, 6.6e12 (from vibrations of 2.9, 3.5 and 3.6 THz at the site, and 1.8 and 3.2 THz across the saddle)", "r²SCAN+rVV10": "2.4e-24, 5.1e-17, 1.1e-8, 4.8e-4", "PBEsol": "3.1e-32, 2.5e-23, 3.6e-13, 1.5e-7", "RPBE": "3.5e-23, 4.3e-16, 5.2e-8, 1.6e-3", "fastest_over_slowest": "1.1e9, 1.7e7, 1.5e5, 1.0e4"}, "exchange with a surface atom": {"prefactor": "6.7e12, 6.7e12, 6.6e12, 6.6e12 (assumed to be that for hopping in any other direction, so these rates may be tenfold off or more)", "note": "The barrier is under 3 kT from 400 °C in r²SCAN+rVV10, PBEsol and RPBE. The motion is then no longer by separate hops, and the rate is only a scale.", "r²SCAN+rVV10": "2.7e10, 8.1e10, 2.8e11, 5.7e11", "PBEsol": "1.2e10, 4.3e10, 1.8e11, 4.0e11", "RPBE": "1.1e10, 3.9e10, 1.7e11, 3.8e11", "fastest_over_slowest": "2.4, 2, 1.7, 1.5"}}, "routes_in_r²SCAN+rVV10": {"barrier for hopping, in the easiest direction": "The route runs along the close-packed rows. On the corrected potential the route has 3 moves, of 1.0, 0.6 and 1.0 Å, and advances by (2.4, 0.0) Å.", "barrier for hopping, in any other direction": "The route runs across the close-packed rows. On the corrected potential the route has 1 move, of 3.5 Å, and advances by (0.0, -3.5) Å.", "barrier for exchange with a surface atom": "On the corrected potential the Cu atom that is pushed out ends 3.8 Å from where the adatom was, across the close-packed rows."}, "sites_and_saddles_in_r²SCAN+rVV10": {"lowest site": {"nearest_neighbours_A": "2 Cu at 2.45, 2 Cu at 2.54, 4 Cu at 2.76", "height_over_the_clean_slab's_outermost_atom_A": 0.7, "most_displaced_atom_of_the_slab": "Cu, by 1.06 Å, with its neighbours 2 Cu at 2.40, 2 Cu at 2.50, 1 W at 2.54, 1 Cu at 2.71 Å", "adatom's_Bader_charge_e": 0.43, "adatom's_Hirshfeld_moment_muB": 1.99, "cell's_moment_muB": 2.48, "change_in_the_work_function_eV": 0.13, "atoms_around_the_adatom_A": "W 0.00 0.00 0.00; Cu 1.20 0.00 -2.14; Cu -1.20 0.00 -2.14; Cu 0.00 2.54 -0.03; Cu 0.00 -2.54 -0.03; Cu 2.22 1.54 -0.59; Cu -2.22 1.54 -0.59; Cu -2.22 -1.54 -0.59; Cu 2.22 -1.54 -0.59; Cu 0.00 1.78 -3.28; Cu 0.00 -1.78 -3.28; Cu -1.23 3.43 -1.89; Cu 1.23 3.43 -1.89; Cu -1.23 -3.43 -1.89; Cu 1.23 -3.43 -1.89; Cu 3.64 0.00 -1.92; Cu -3.64 0.00 -1.92"}, "saddle of the hop in the easiest direction": {"energy_over_the_lowest_site_eV": 0.439, "place": "0.6 Å from a hollow of the trough", "nearest_neighbours_A": "1 Cu at 2.42, 1 Cu at 2.44, 1 Cu at 2.49, 1 Cu at 2.59, 1 Cu at 2.68, 1 Cu at 2.72", "height_over_the_clean_slab's_outermost_atom_A": 1.12, "most_displaced_atom_of_the_slab": "Cu, by 0.63 Å", "adatom's_Bader_charge_e": 0.31, "adatom's_Hirshfeld_moment_muB": 2.4, "cell's_moment_muB": 2.46, "change_in_the_work_function_eV": -0.04, "adatom's_rough_share_of_the_motion_along_the_path": 0.25, "atoms_around_the_adatom_A": "W 0.00 0.00 0.00; Cu -0.67 -2.07 -1.07; Cu -0.68 2.19 -0.83; Cu 0.59 -0.09 -2.42; Cu 1.73 1.62 -1.05; Cu 1.74 -1.76 -1.03; Cu -1.78 -0.03 -2.06; Cu -3.06 1.74 -1.03; Cu -3.07 -1.87 -1.06; Cu 3.04 -0.08 -2.29; Cu -0.64 1.62 -3.63; Cu -0.64 -1.82 -3.62; Cu 0.60 3.38 -2.41"}, "saddle of the hop in another direction": {"energy_over_the_lowest_site_eV": 2.156, "place": "a short bridge, on a row", "nearest_neighbours_A": "2 Cu at 2.46", "height_over_the_clean_slab's_outermost_atom_A": 2.12, "most_displaced_atom_of_the_slab": "Cu, by 0.03 Å", "adatom's_Bader_charge_e": 0.19, "adatom's_Hirshfeld_moment_muB": 4.28, "cell's_moment_muB": 4.45, "change_in_the_work_function_eV": -0.28, "adatom's_rough_share_of_the_motion_along_the_path": 0.97, "atoms_around_the_adatom_A": "W 0.00 0.00 0.00; Cu -1.25 0.00 -2.12; Cu 1.25 0.00 -2.12; Cu 0.00 1.73 -3.33; Cu 0.00 -1.73 -3.33; Cu 1.22 -3.44 -2.11; Cu 1.22 3.44 -2.11; Cu -1.22 -3.44 -2.11; Cu -1.22 3.44 -2.11; Cu -3.66 0.00 -2.10; Cu 3.66 0.00 -2.10"}, "saddle of the exchange": {"energy_over_the_lowest_site_eV": 0.142, "nearest_neighbours_A": "1 Cu at 2.47, 1 Cu at 2.49, 1 Cu at 2.50, 1 Cu at 2.56, 1 Cu at 2.57, 1 Cu at 2.62", "height_over_the_clean_slab's_outermost_atom_A": 0.7, "most_displaced_atom_of_the_slab": "Cu, by 1.76 Å, with its neighbours 1 Cu at 2.35, 1 Cu at 2.39, 1 Cu at 2.47, 1 W at 2.50, 1 Cu at 2.60 Å", "adatom's_Bader_charge_e": 0.41, "adatom's_Hirshfeld_moment_muB": 2.37, "cell's_moment_muB": 2.87, "change_in_the_work_function_eV": 0.11, "adatom's_rough_share_of_the_motion_along_the_path": 0.24, "atoms_around_the_adatom_A": "W 0.00 0.00 0.00; Cu 1.20 0.74 -2.03; Cu -1.27 0.74 -2.01; Cu -0.53 -2.43 0.22; Cu -0.04 2.48 -0.64; Cu 2.31 -0.93 -0.62; Cu -2.35 -0.98 -0.63; Cu -0.04 -1.02 -3.21; Cu 2.38 2.34 -0.65; Cu 1.13 -2.69 -1.77; Cu -2.46 2.36 -0.65; Cu -1.28 -2.76 -1.99; Cu -0.04 2.48 -3.26; Cu 2.39 -1.05 -3.21; Cu 3.63 0.69 -1.91"}, "end of the exchange": {"nearest_neighbours_A": "1 Cu at 2.49, 2 Cu at 2.51, 3 Cu at 2.53, 1 Cu at 2.56, 1 Cu at 2.67", "height_over_the_clean_slab's_outermost_atom_A": 0.15, "most_displaced_atom_of_the_slab": "Cu, by 2.56 Å, with its neighbours 1 Cu at 2.40, 1 Cu at 2.41, 1 Cu at 2.46, 1 Cu at 2.50, 1 W at 2.51 Å", "place": "in the place of the atom that it pushed out", "adatom's_Bader_charge_e": 0.49, "adatom's_Hirshfeld_moment_muB": 1.74, "cell's_moment_muB": 2.3, "change_in_the_work_function_eV": 0.1, "atoms_around_the_adatom_A": "W 0.00 0.00 0.00; Cu 2.48 -0.02 -0.15; Cu -2.51 0.08 -0.10; Cu -1.46 -1.74 1.07; Cu 1.23 1.72 -1.39; Cu 1.22 -1.76 -1.35; Cu -1.23 1.72 -1.39; Cu -1.24 -1.76 -1.38; Cu -0.01 -0.03 -2.67; Cu -0.01 3.37 -0.13; Cu -0.03 -3.45 -0.07; Cu 2.44 -0.03 -2.69; Cu -2.46 -0.03 -2.68; Cu 2.43 3.42 -0.14"}, "other site 1": {"energy_over_the_lowest_site_eV": 0.418, "place": "0.3 Å from a hollow of the trough", "nearest_neighbours_A": "2 Cu at 2.45, 1 Cu at 2.50, 2 Cu at 2.57", "height_over_the_clean_slab's_outermost_atom_A": 1.21, "most_displaced_atom_of_the_slab": "Cu, by 0.24 Å", "adatom's_Bader_charge_e": 0.31, "adatom's_Hirshfeld_moment_muB": 2.55, "cell's_moment_muB": 2.53, "change_in_the_work_function_eV": -0.08, "atoms_around_the_adatom_A": "W 0.00 0.00 0.00; Cu 0.94 -1.96 -1.14; Cu 0.94 1.96 -1.14; Cu -0.31 0.00 -2.48; Cu -1.49 -1.76 -1.15; Cu -1.49 1.76 -1.14; Cu 2.09 0.00 -2.19; Cu -2.75 0.00 -2.35; Cu 3.36 -1.81 -1.16; Cu 3.36 1.81 -1.16; Cu 0.92 -1.72 -3.72"}}, "clean_surface": {"work_function_eV": {"r²SCAN+rVV10": 4.35, "PBEsol": 4.4, "RPBE": 4.12}, "top_layer's_d_band_centre_from_the_Fermi_level_eV": {"r²SCAN+rVV10": {"Cu": -2.53}}}, "free_atom": {"moment_muB": {"r²SCAN+rVV10": 6.0, "PBEsol": 6.0, "RPBE": 6.0}, "note": "Each is that method's lowest state, while the real atom has 4 unpaired electrons (by ASE's table)."}, "notes_on_the_results": {"doubts": ["The search met a structure in which the atom has gone beneath the surface, or displaced or reacted with its atoms, and which is 0.23 eV lower in r²SCAN+rVV10. So any barriers are those of a metastable adatom. In r²SCAN+rVV10 that structure is the exchange's end.", "At the lowest site one of the slab's atoms has moved by 1.1 Å, so the adatom is partly embedded or the surface has buckled under it."]}, "run_times": ["r²SCAN+rVV10 relaxation of a bulk metal in the DFT code (1 atoms): 8 s on 8 vCPUs (AMD EPYC).", "r²SCAN+rVV10 relaxation of a clean slab (84 atoms): 511 s on 16 vCPUs (AMD EPYC).", "search for sites and paths on the learned potential PET-MAD-S v1.6.0 (85 atoms): 499 s on 8 vCPUs (AMD EPYC).", "r²SCAN+rVV10 single points that steer the search in the DFT code, 4 runs (85 atoms): 204 to 613 s each on 16 vCPUs (AMD EPYC, Intel Xeon).", "search for sites and paths on the learned potential PET-OMat-S v1.0.0, corrected to the DFT points so far, 8 runs (85 atoms): 141 to 347 s each on 8 vCPUs (AMD EPYC).", "r²SCAN+rVV10 points that settle a minimum, and its search for lower states, in the DFT code, 3 runs (85 atoms): 394 to 615 s each on 16 vCPUs (AMD EPYC, Intel Xeon).", "r²SCAN+rVV10 points that settle a saddle, and its search for lower states, in the DFT code, 3 runs (85 atoms): 590 to 1,988 s each on 16 vCPUs (AMD EPYC, Intel Xeon).", "r²SCAN+rVV10 single point of a clean slab, with the search for lower states, in the DFT code (84 atoms): 800 s on 16 vCPUs (AMD EPYC).", "r²SCAN+rVV10 states of a free atom in the DFT code (1 atoms): 31 s on 8 vCPUs (AMD EPYC).", "r²SCAN+rVV10 single points for the adatom's vibrations in the DFT code, 2 runs (85 atoms): 955 to 1,071 s each on 16 vCPUs (AMD EPYC 9755).", "PBEsol relaxation of a bulk metal in the DFT code (1 atoms): 7 s on 8 vCPUs (AMD EPYC).", "PBEsol relaxation of a clean slab, 2 runs (84 atoms): 38 to 407 s each on 16 vCPUs (Intel Xeon).", "PBEsol single point of a clean slab, with the search for lower states, in the DFT code (84 atoms): 238 s on 16 vCPUs (AMD EPYC).", "PBEsol states of a free atom in the DFT code (1 atoms): 13 s on 8 vCPUs (AMD EPYC).", "PBEsol points that settle a minimum, and its search for lower states, in the DFT code (85 atoms): 349 s on 16 vCPUs (Intel Xeon).", "PBEsol points that settle a saddle, and its search for lower states, in the DFT code, 3 runs (85 atoms): 452 to 788 s each on 16 vCPUs (AMD EPYC, Intel Xeon).", "RPBE relaxation of a bulk metal in the DFT code (1 atoms): 6 s on 8 vCPUs (AMD EPYC).", "RPBE relaxation of a clean slab, 2 runs (84 atoms): 22 to 521 s each on 16 vCPUs (AMD EPYC, Intel Xeon).", "RPBE single point of a clean slab, with the search for lower states, in the DFT code (84 atoms): 299 s on 16 vCPUs (AMD EPYC).", "RPBE states of a free atom in the DFT code (1 atoms): 13 s on 8 vCPUs (AMD EPYC).", "RPBE points that settle a minimum, and its search for lower states, in the DFT code (85 atoms): 296 s on 16 vCPUs (AMD EPYC).", "RPBE points that settle a saddle, and its search for lower states, in the DFT code, 3 runs (85 atoms): 498 to 662 s each on 16 vCPUs (Intel Xeon).", "r²SCAN+rVV10 points that settle a saddle, and its search for lower states, in the DFT code, 2 runs (85 atoms): 46 to 52 s each on one H100.", "PBEsol points that settle a saddle, and its search for lower states, in the DFT code (85 atoms): 33 s on one H100.", "RPBE points that settle a saddle, and its search for lower states, in the DFT code (85 atoms): 41 s on one H100."]}